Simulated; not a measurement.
{"formula": "Ni6PtSb", "space_group": "Fm-3m", "property": "electric field gradients and quadrupole couplings", "method": {"name": "r²SCAN", "program": "our DFT code", "known_error": "In our tests on 74 crystals, none a known magnet or with a U, 83 quadrupole couplings lay typically 10% from the measured ones, but small ones can be far off, and in four salts with nearly degenerate d orbitals Fe's Mössbauer splittings were mostly 1.6 to 3 times too large."}, "notes": ["The gradients are for atoms at rest. Vzz is the tensor's principal value of largest size. A coupling is the size of eQVzz/h, for the isotope's tabulated quadrupole moment Q (Stone, IAEA, INDC(NDS)-0833, 2021).", "Spin–orbit coupling is left out, which can move the gradients at and beside Pt and Sb. In our tests it moved some heavy elements' by next to nothing, and Bi's in Bi₂Se₃ by over half.", "The gradient at Ni is less sure than the known error says. In our repeats of gradients over 0.3 × 10²¹ V/m² that passed our other checks, our DFT code's and VASP's sizes differed by over a quarter at 17 of 48 sites of Ni and 12 of 44 of Ir, against 4% of all others.", "The gradients are those of the magnetic state, whose order, uneven filling of the orbitals or slight distortion can give a site a gradient or an asymmetry that the structure's symmetry forbids. Where it makes a site's atoms differ, the largest is given. An NQR line leaves out the hyperfine field of that order, which would split it.", "The remaining notes are on the crystal's structure and ground state.", "r²SCAN can give a metal moments that are too large, or that the real one lacks, and can choose the wrong order."], "caution": "Some of these results are doubtful; see the notes after them.", "structure": {"cell": {"a": 7.323}, "sites": [["Ni", "24d", 0, 0.25, 0.25], ["Pt", "4a", 0, 0, 0], ["Sb", "4b", 0.5, 0.5, 0.5]], "relaxed_in": "r²SCAN", "starting_structure": "a calculated one, made by putting other elements into a structure from the Materials Project or the Crystallography Open Database and relaxing it with the learned potential PET-OMat"}, "values": {"sites": {"Ni": {"Vzz_1e21_V_per_m2": -3.85, "asymmetry": 0.93, "Vzz_axis": "along ⟨110⟩ (towards a neighbouring Pt)", "isotope": "61Ni", "quadrupole_coupling_size_MHz": 15.1, "highest_NQR_line_MHz": 8.56}, "Pt": {"Vzz_1e21_V_per_m2": 0.0}, "Sb": {"Vzz_1e21_V_per_m2": 0.0}}}, "ground_state": {"method": "r²SCAN", "program": "our DFT code", "energy_above_hull_meV_per_atom": 44, "magnetic_order": "ferromagnetic"}, "notes_on_the_results": {"notes": ["By Löwdin's projections, Ni's d orbitals hold 8.86 electrons, and dxy + dx²−y² − (dxz + dyz)/2 − dz² is −0.05, with z along the axis of Vzz. These counts move charge from anions to cations, so they compare only between sites with like neighbours, and to about 0.03 electron. A positive imbalance makes Vzz more positive, but uneven p orbitals, which aren't counted, often outweigh it.", "Where the asymmetry is near 1, Vzz's sign and axis say little."]}, "run_times": {"this_property": ["Our DFT code, r²SCAN single point with electric field gradients (8 atoms, 16×16×16 k-mesh, spin-polarised): 29 s on 16 vCPUs (AMD EPYC).", "Our DFT code, r²SCAN single point with electric field gradients (8 atoms, 12×12×12 k-mesh, spin-polarised): 55 s on 4 vCPUs (AMD EPYC).", "Our DFT code, r²SCAN single point (8 atoms, 1,024 k-points, spin-polarised): 36 s on 4 vCPUs (AMD EPYC).", "Together these used 14 vCPU-minutes."]}}